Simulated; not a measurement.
{"title": "A matched pair for the selective deposition of Ru: Ru(chd)(CO)₃, with hexyne as the inhibitor, on Cu(111) and on SiOCH", "precursor": "Ru(chd)(CO)₃ [tricarbonyl(1,3-cyclohexadiene)ruthenium]", "inhibitor": "hexyne [3-hexyne]", "co-reactant": "H₂ [hydrogen]", "series": ["Selective deposition: each precursor, after hexyne [3-hexyne], on two surfaces. The first is bare Cu(111), and the second is methylated amorphous SiO₂ (a model of SiOCH), with 2.8 Si–CH₃ and 1.4 OH per nm²", "Selective deposition: Ru(chd)(CO)₃ [tricarbonyl(1,3-cyclohexadiene)ruthenium], after each inhibitor, on two surfaces. The first is bare Cu(111), and the second is methylated amorphous SiO₂ (a model of SiOCH), with 2.8 Si–CH₃ and 1.4 OH per nm²"], "method": "Plane-wave PAW DFT, on periodic slabs. Learned potentials quenched any glass and proposed the poses and paths, and r²SCAN+rVV10 refined the lowest, so it gives the structures, bond lengths and charges. The other functionals' energies are single points on those structures, with hybrids only where the slab has a gap. A lower pose or path may exist, and only a few sorts of first reaction were searched. On a layer those were up to three sorts at what is left of the surface, and one attack on the inhibitor.", "known_errors": "Such calculations failed our test of whether they predict a measured selectivity. A kinetic rule, which we fixed beforehand, turned their energies into a call of growth on one surface, on the other, or with no selectivity. It was right for 22 of 50 published cases (44%), where always saying “no selectivity” is right for 25. Of the 25 selective cases it got 6 and had 3 backwards, and it called 9 of the other 25 selective. Where all the functionals agreed it was right for 19 of 38. On 24 further cases it got 11, as does that same guess. This tests the slabs, the energies and that rule together, and says nothing of any one energy's accuracy. The simpler comparisons of rates that are given here weren't tested themselves, and neither they nor the methods' agreement should be read as a forecast of whether or where a film grows. Each surface is one small, ideal patch, which is taken to stay as it is. A rate is that of the most reactive site that was found, however scarce, so a face with few such sites can seem as reactive as one with many. Steps, grain boundaries, dirt, later reactions, the precursor's decomposition in the gas and the growth of nuclei are left out, so a ratio of first steps' rates isn't a film's selectivity. This method's transition states missed our check against measurements: r²SCAN+rVV10 put 18 of 19, mostly of small molecules on silicon and metals, lower against the gas than experiments do, and was off by 0.38 eV on average (76% of their mean size, or 3.7 decades in a rate at 250 °C), and rev-vdW-DF2 by 0.30 eV (59%). A second check judged r²SCAN+rVV10's mean errors by pass marks that we fixed beforehand. Its measurements are mostly of small molecules, and its desorptions mostly of weakly bound ones, near 200 K. The 55 free-energy barriers to desorption from metals were 22% off, mostly too high, which passes, but is no better than guessing one value for all (rev-vdW-DF2 was 30% off, mostly too low, and misses). Without Au and Ag r²SCAN+rVV10's error is 32%, which would miss. The 31 on bare oxides and graphite were 18% off, which passes (rev-vdW-DF2 was 29% off, and misses). The 20 prefactors of desorption were 1.5 decades off, mostly too high, which only just passes, but is no better than guessing one value for all. The 16 free-energy barriers to a first reaction on metals were 26% off, mostly too low, which misses (rev-vdW-DF2 was 26% off, mostly too low, and misses). The 14 free-energy barriers to a layer's decomposition on metals were 51% off, mostly too high, which misses, and is no better than guessing one value for all (rev-vdW-DF2 was 50% off, and misses). The worst was four times too high, in a perfect layer that left its fragments no free site, and 3 more layers gave no value. The 10 chances that a precursor reacts at a collision were 4.2 decades off, too high in 8, which misses, and is no better than guessing one value for all (rev-vdW-DF2 was 4.0 decades off, too high in 8, and misses). About half of those references are our estimates from the dose that saturates a face, whereas the calculation is for its best site. The 12 chances that H₂ or CH₄ reacts at a collision with a metal were 1.6 decades off, too high in 12, which passes (rev-vdW-DF2 was 1.0 decades off, too high in 10, and passes). The 43 full layers' densities were 27% off, which misses. On metals the outcome was right for 42 of 43 molecules that react on heating, and 18 of 27 that leave whole, which misses. Another 5 of its slowest cases hadn't ended. No rate was checked for a precursor of Mo, Ru or Hf, on a native oxide, or for any precursor on a layer. The SiOCH slab may not be in its lowest form. ", "definitions": "Energies are electronic ones, in eV, with no zero-point term. A binding energy, a top and a reaction energy count from the surface and the molecule apart, and are negative where they lie lower. A reaction's top is its highest saddle, or what stands in for one, and its products may lie higher still. Its barrier is that top above the whole molecule's bound state, as it's given. No barrier was searched between that state and the gas or a path's start, so the desorption barrier is taken as the binding's size. A reaction's values are those of the site where its path was followed, and its product may lie lower at another. A table of the fastest reaction's rates takes each method's own fastest at each temperature. But on a layer each reaction's way in from the gas was followed too, and gives the top where it's the harder step. A layer's loss counts from the intact layer, with any co-reactant apart. It's that of one of the better-held molecules, so a weaker one may go sooner, and the last ones later. A method that has no value for it is given r²SCAN+rVV10's in the fates. Those and the uptakes are a freshly dosed layer's, before any co-reactant. A star marks what is bound to the surface, and ·H a molecule or ligand that has taken up a hydrogen.", "rates": {"about": "Rates are by transition-state theory, from each named method's energies on r²SCAN+rVV10's structures, with a value for each temperature. The spread is the range of the methods' logarithms. rev-vdW-DF2 and optB88-vdW are close kin, so their agreement shows little. Gases are ideal, with their translation, rigid rotation, symmetry number and spin. Calculated vibrations are r²SCAN+rVV10's harmonic ones, of the whole molecule and of the surface's light atoms that it engages. A small imaginary one counts as real, and any under 50 cm⁻¹ is raised to that. Vibrations from the clean face are r²SCAN+rVV10's harmonic ones for the same sort of state without the inhibitor, so they leave out any entropy that crowding takes. Estimated vibrations come from a rule of ours, which turns a gas's rigid motions into soft vibrations and is fitted to calculated ones, so their prefactors are only typical ones. On 919 calculated states, most of them outside that fit, it misses the free energy's thermal part by 12% on average (about 13-fold in a rate at 280 °C), and by far more with bulky ligands, so it's shifted to match a like calculated state where there is one. For a bulky precursor that is bonded or reacting on an insulator's layer, that shift instead comes from fits of ours to how tightly its structure is held, made on about 4,000 calculated states. With each face left out in turn, they miss those states' thermal part by 5% on average (about threefold in a rate at 250 °C). They're less sure in the most crowded states, and at a top that is no saddle. On a conductor's layer the same fits are used, and are less sure, since they were made on insulators. They're corrected there by half of their mean miss on the clean face, for that precursor or else for others. Every site is taken to cover 0.2 nm², to match the calculated one, to ignore its neighbours and to trap each molecule that strikes it while it's empty. Desorption follows from that by detailed balance. “At once” marks a constant over kT/h, about 10¹³ s⁻¹, where this theory fails and no spread is given. A reaction's rate is how fast an unreacted site is converted for good, if that were its only reaction. A product can fall back until its by-product leaves, or until a further step uses it up, which is assumed to take a second. Only the time that a site spends unreacted is counted, so a rate can exceed that step's. A layer's group that leaves as a molecule counts as lost only once it's in the gas. An H atom that splits off an arriving molecule on a metal is assumed not to return. The rate includes the wait for a molecule, so it can't exceed the collisions, and methods that all reach that limit may still differ on the barrier. Tunnelling, other conformers and a weakly bound molecule's free gliding are left out, so the spread isn't the whole error. These are single steps on an ideal face, and not rates of growth.", "celsius": [150, 250, 350], "pressures_Pa": {"precursor": 10, "inhibitor": 100, "co-reactant": 100}}, "surfaces": {"Cu(111)": {"is": "bare Cu(111)", "work_function_eV": {"r²SCAN+rVV10": 4.93}}, "SiOCH": {"is": "methylated amorphous SiO₂ (a model of SiOCH), with 2.8 Si–CH₃ and 1.4 OH per nm²", "note": "This is one patch of 1.5 nm² of one glass, whose sites differ from each other and from other patches'. It has strained small rings, and hollows about 5 Å deep. Its methyls are all on top, where a real low-k film also has them inside, and often pores.", "slab's_band_edges_from_the_vacuum_eV": {"r²SCAN+rVV10": {"highest_filled": -7.73, "lowest_empty": -1.43}, "HSE06-D3(BJ)": {"highest_filled": -8.57, "lowest_empty": -1.24}}}}, "precursor_on_the_clean_surfaces": {"Cu(111)": {"cell": "0.88 nm², 64 atoms before the gas, 4×4 k-points and 540 eV", "doubts": ["Some of these results are doubtful; see the notes after them."], "whole_molecule": {"shortest_distances_Å": {"its C to the face's Cu": 1.94, "its Ru to the face's Cu": 2.71}, "its_most_stretched_bond": "Ru–C, by 13%", "bader_charge_of_the_bound_molecule_e": -0.35, "binding_energy_eV": {"r²SCAN+rVV10": -1.17, "rev-vdW-DF2": -0.6, "optB88-vdW": -0.68, "spread": "0.57 eV (49%)"}, "vibrations": "calculated", "desorption": {"log10_prefactor_per_second_at_250_C": 18.4, "log10_rate_constant_per_second": {"r²SCAN+rVV10": [5.2, 7.7, 9.4], "rev-vdW-DF2": [11.9, "at once", "at once"], "optB88-vdW": [11.1, 12.5, "at once"], "spread": [6.7, null, null]}}}, "fastest_reaction_by_r²SCAN+rVV10_at_250_C": {"equation": "Ru(chd)(CO)₃ → Ru(CO)₃* + chd*", "doubts": ["Some of these results are doubtful; see the notes after them."], "sort": "scission of its Ru–chd bond", "lengths_at_its_top_Å": {"Ru–C, parting": 4.68}, "bader_charge_of_the_gas's_atoms_at_its_end_e": -0.45, "barrier_eV": {"r²SCAN+rVV10": 0.09, "rev-vdW-DF2": 0.09, "optB88-vdW": 0.05, "spread": "0.04 eV"}, "reaction_energy_eV": {"r²SCAN+rVV10": -1.77, "rev-vdW-DF2": -1.11, "optB88-vdW": -1.24, "spread": "0.66 eV (37%)"}, "vibrations": "calculated", "notes_on_the_results": {"doubts": ["Another proposed path, which might be lower, came to nothing in DFT.", "On its path the molecule comes near its periodic image, so the values include that contact.", "Its reaction energy is that of a lower form of the product, to which no way was calculated."]}}, "log10_rate_of_the_fastest_reaction_per_site_per_second": {"r²SCAN+rVV10": [4.2, 3.9, 1.6], "rev-vdW-DF2": [-3.8], "optB88-vdW": [2.0, -0.8, -2.7]}, "other_reactions": [{"equation": "Ru(chd)(CO)₃ → Ru(chd)(CO)₂* + CO*", "r²SCAN+rVV10": {"reaction_energy_eV": -1.77}, "notes_on_the_results": {"doubts": ["At 250 °C its product mostly falls back."]}}, {"equation": "Ru(chd)(CO)₃ → RuC₈H₇O₂* + H* + CO*, in which further bonds part too", "r²SCAN+rVV10": {"reaction_energy_eV": -1.48}, "notes_on_the_results": {"doubts": ["Bonds other than its own changed too, and the energies include that."]}}], "notes_on_the_results": {"doubts": ["The lowest pose, at -1.45 eV in r²SCAN+rVV10, has one of the molecule's own bonds open. It isn't taken as the bound molecule, as a reaction's path opens such a bond on its way. That can be easy, and a molecule that settles in that pose is held more firmly, and may face higher barriers, than is given."]}}, "SiOCH": {"cell": "1.45 nm², 109 atoms before the gas, 1×1 k-points and 540 eV", "whole_molecule": {"shortest_distances_Å": {"its O to the face's H": 2.04}, "bader_charge_of_the_bound_molecule_e": 0.01, "binding_energy_eV": {"r²SCAN+rVV10": -0.68, "rev-vdW-DF2": -0.6, "optB88-vdW": -0.85, "HSE06-D3(BJ)": -0.74, "ωB97M-V": -0.7, "spread": "0.25 eV (37%)"}, "vibrations": "calculated", "desorption": {"log10_prefactor_per_second_at_250_C": 18.3, "log10_rate_constant_per_second": {"r²SCAN+rVV10": [11.5, 12.8, "at once"], "rev-vdW-DF2": [12.5, "at once", "at once"], "optB88-vdW": [9.5, 11.2, 12.3], "HSE06-D3(BJ)": [10.8, 12.2, "at once"], "ωB97M-V": [11.3, 12.7, "at once"], "spread": [3.0, null, null]}}}, "fastest_reaction_by_r²SCAN+rVV10_at_250_C": {"equation": "Ru(chd)(CO)₃ → Ru(chd)(CO)₂* + CO", "sort": "loss of its CO to the gas", "lengths_at_its_top_Å": {"Ru–C, parting": 2.53, "Ru–O, forming": 2.67}, "barrier_eV": {"r²SCAN+rVV10": 1.61, "rev-vdW-DF2": 1.54, "optB88-vdW": 1.51, "HSE06-D3(BJ)": 1.67, "ωB97M-V": 1.59, "spread": "0.16 eV (10%)"}, "reaction_energy_with_the_by_product_in_the_gas_eV": {"r²SCAN+rVV10": 1.0, "rev-vdW-DF2": 1.07, "optB88-vdW": 0.81, "HSE06-D3(BJ)": 0.91, "ωB97M-V": 0.68, "spread": "0.39 eV (39%)"}, "desorption_barrier_of_the_by_product_eV": {"r²SCAN+rVV10": 0.33, "rev-vdW-DF2": 0.33, "optB88-vdW": 0.4, "HSE06-D3(BJ)": 0.37, "ωB97M-V": 0.32, "spread": "0.08 eV (24%)"}, "vibrations": "calculated and estimated", "log10_prefactor_per_second_at_250_C": 12.9}, "log10_rate_of_the_fastest_reaction_per_site_per_second": {"r²SCAN+rVV10": [-11.4, -10.9, -9.4], "rev-vdW-DF2": [-13.4, -11.2, -9.6], "optB88-vdW": [-9.1, -8.5, -7.3], "HSE06-D3(BJ)": [-12.3, -10.9, -9.4], "ωB97M-V": [-11.3, -10.6, -9.1], "spread": [4.3, 2.7, 2.3]}, "other_reactions": [{"equation": "O–H* + Ru(chd)(CO)₃ → O–Ru(CO)₃(chd·H)*", "r²SCAN+rVV10": {"reaction_energy_eV": -0.48}, "notes_on_the_results": {"doubts": ["At 250 °C its product mostly falls back."]}}]}}, "inhibitor_on_the_clean_surfaces": {"Cu(111)": {"cell": "0.88 nm², 64 atoms before the gas, 4×4 k-points and 510 eV", "whole_molecule": {"shortest_distances_Å": {"its C to the face's Cu": 2.06}, "its_most_stretched_bond": "C–C, by 14%", "bader_charge_of_the_bound_molecule_e": -0.64, "binding_energy_eV": {"r²SCAN+rVV10": -1.9, "rev-vdW-DF2": -1.41, "optB88-vdW": -1.36, "spread": "0.54 eV (28%)"}, "vibrations": "calculated", "desorption": {"log10_prefactor_per_second_at_250_C": 18.7, "log10_rate_constant_per_second": {"r²SCAN+rVV10": [-3.5, 0.7, 3.6], "rev-vdW-DF2": [2.3, 5.4, 7.5], "optB88-vdW": [3.0, 6.0, 8.0], "spread": [6.5, 5.3, 4.4]}}}, "fastest_reaction_by_r²SCAN+rVV10_at_250_C": {"equation": "hexyne → C₆H₉* + H*, by C–H scission", "doubts": ["Some of these results are doubtful; see the notes after them."], "sort": "scission of one of its C–H bonds", "lengths_at_its_top_Å": {"C–H, parting": 1.68}, "bader_charge_of_the_gas's_atoms_at_its_end_e": -0.85, "barrier_eV": {"r²SCAN+rVV10": 1.2, "rev-vdW-DF2": 1.21, "optB88-vdW": 1.3, "spread": "0.10 eV (8%)"}, "top_eV": {"r²SCAN+rVV10": -0.71, "rev-vdW-DF2": -0.2, "optB88-vdW": -0.06, "spread": "0.65 eV (92%)"}, "reaction_energy_eV": {"r²SCAN+rVV10": -1.31, "rev-vdW-DF2": -0.74, "optB88-vdW": -0.63, "spread": "0.68 eV (52%)"}, "vibrations": "calculated", "log10_prefactor_per_second_at_250_C": 13.7, "notes_on_the_results": {"doubts": ["By r²SCAN+rVV10 at 250 °C its H could return within a second, so its rate holds only if that H is carried off.", "Its reaction energy is that of a lower form of the product, to which no way was calculated."]}}, "log10_rate_of_the_fastest_reaction_per_site_per_second": {"r²SCAN+rVV10": [1.2, 3.6, 5.0], "rev-vdW-DF2": [1.0, 3.1, 2.9], "optB88-vdW": [0.0, 1.9, 1.7], "spread": [1.2, 1.7, 3.3]}}}, "inhibitor_layers": {"Cu(111)": {"form": "a layer of C₆H₉ from hexyne, held by C–Cu bonds (hexyne → C₆H₉* + ½ H₂)", "molecules_in_the_cell": 4, "molecules_per_nm2": 2.7, "height_Å": 4.5, "bonds_to_the_face": {"C–Cu": {"for_each_molecule": 7.0, "mean_Å": 2.12}}, "share_of_the_face_hidden_from_above": 0.88, "widest_opening_from_above_Å": 2.2, "widest_opening_with_one_missing_Å": 3.4, "energy_of_adding_the_first_eV": {"r²SCAN+rVV10": -0.95, "rev-vdW-DF2": -0.55, "optB88-vdW": -0.5, "spread": "0.45 eV (47%)"}}, "SiOCH": {"no_layer": "No layer was built, since by r²SCAN+rVV10 the whole molecule leaves within a second even at 100 °C, and no reaction that was found would leave a lasting product within an hour at 1 kPa and up to 400 °C."}}, "precursor_on_a_full_layer": {"Cu(111)": {"note": "These take the layer as given, though r²SCAN+rVV10 doesn't show it to stay at 150 °C.", "cell": "1.48 nm², with 168 atoms in the slab and its layer, 2×2 k-points and a cutoff of 540 eV", "not_searched": ["No attack on the inhibitor was searched, since none of the usual sorts suits it and this precursor.", "The clean face's reaction Ru(chd)(CO)₃ → RuC₈H₇O₂* + H* + CO*, in which further bonds part too wasn't searched here.", "The products of scission of its Ru–chd bond didn't keep their bonds as DFT relaxed them."], "whole_molecule": {"shortest_distances_Å": {"its O to the face's Cu": 3.0}, "height_of_its_Ru_above_the_undisturbed_layer's_highest_heavy_atom_Å": 1.8, "bader_charge_of_the_bound_molecule_e": -0.04, "binding_energy_eV": {"r²SCAN+rVV10": -0.53, "rev-vdW-DF2": -0.4, "optB88-vdW": -0.65, "spread": "0.25 eV (47%)"}, "vibrations": "estimated", "desorption": {"log10_rate_constant_per_second": {"r²SCAN+rVV10": ["at once", "at once", "at once"], "rev-vdW-DF2": ["at once", "at once", "at once"], "optB88-vdW": [11.6, 12.9, "at once"]}}}, "fastest_reaction_by_r²SCAN+rVV10_at_250_C": {"equation": "Ru(chd)(CO)₃ → Ru(chd)(CO)₂* + CO*", "doubts": ["Some of these results are doubtful; see the notes after them."], "sort": "scission of its Ru–CO bond", "lengths_at_its_top_Å": {"Ru–C, parting": 2.41}, "barrier_eV": {"r²SCAN+rVV10": 1.62, "rev-vdW-DF2": 1.58, "optB88-vdW": 1.5, "spread": "0.12 eV (7%)"}, "top_eV": {"r²SCAN+rVV10": 1.09, "rev-vdW-DF2": 1.19, "optB88-vdW": 0.84, "spread": "0.35 eV (32%)"}, "reaction_energy_eV": {"r²SCAN+rVV10": 0.07, "rev-vdW-DF2": 0.36, "optB88-vdW": 0.09, "spread": "0.29 eV"}, "vibrations": "estimated", "log10_prefactor_per_second_at_250_C": 12.9, "notes_on_the_results": {"doubts": ["By r²SCAN+rVV10 at 250 °C its product mostly falls back, so its rate rests on the assumed further step, and would be higher if that is quicker."]}}, "log10_rate_of_the_fastest_reaction_per_site_per_second": {"rev-vdW-DF2": [-19.6, -18.6, -18.0], "optB88-vdW": [-16.4, -16.1]}}}, "comparison": {"about": "These are calculated steps on ideal slabs, and no forecast of whether or where a film grows, even where the methods agree. A rule that we built on such steps called 22 of 50 published cases of selective deposition rightly (44%), where always saying “no selectivity” gets 25. What follows comes from the same states as the rates above. The precursor's uptake is how often an empty site gains it for at least a second. Where the bound molecule stays that long, every collision is assumed to count, less any that a calculated saddle before that state turns back. Otherwise it's the collisions times the chance of its likeliest reaction that leaves its central atom there. It has a range where a product can fall back or carry that atom off, or where the whole molecule, if it ignored its neighbours, would fill most sites but leaves within a second, as the further step that uses that state up takes a second or no time. Where r²SCAN+rVV10 has a by-product leave within that second, its calculated exit is the further step, and gives no range. By our own criterion the inhibitor stays where a lone molecule takes the layer's form within 100 s at 100 Pa, and then can't return to the gas within a second. A form that loses an H to a metal, or an acidic one to a bare metallic nitride's N or a metal's adsorbed O (whose hop to the metal is assumed), stays instead unless it's over 0.2 eV uphill in free energy, with that H adsorbed or gone as H₂ at 0.1 Pa, and always where we lack the H's energy. The layer is then taken to be complete, unless heat removes one of its molecules, or takes one over the top of a scission on a metal (other than a β hydrogen's), within a second, which may only thin it, and the precursor then has no rate. Nor has it where a form that wouldn't last crosses such a top, or loses one of two fragments other than H, sooner than it returns to the gas. Otherwise, where no form stays the surface is taken to be clean, though a few molecules may still break there, and where only another form does, whose layer wasn't calculated, the precursor has no rate. A layer is full by our own cut-off on what a further molecule gains, and a missing molecule's site is as it was before the inhibitor came. Further bonds, cross-links and reactions of a molecule's leftover ligands are left out, and only a few sorts of loss were searched. A form that has given off a by-product is assumed not to return, though on a hydroxylated oxide it might, by taking a neighbouring OH's proton.", "the_inhibitor's_fate": {"Cu(111)": {"note": "These leave out its decomposition, which has no calculated rate.", "r²SCAN+rVV10": ["stays in another form", "stays unless it decomposes", "stays unless it decomposes"], "rev-vdW-DF2": ["stays but may not fill its layer", "stays but may not fill its layer", "stays only if its by-product can't return"], "optB88-vdW": ["stays but may not fill its layer", "stays only if its by-product can't return", "stays only if its by-product can't return"]}, "SiOCH": {"r²SCAN+rVV10": ["reacts too slowly to stay", "reacts too slowly to stay", "reacts too slowly to stay"], "rev-vdW-DF2": ["reacts too slowly to stay", "reacts too slowly to stay", "reacts too slowly to stay"], "optB88-vdW": ["reacts too slowly to stay", "reacts too slowly to stay", "reacts too slowly to stay"], "HSE06-D3(BJ)": ["reacts too slowly to stay", "reacts too slowly to stay", "reacts too slowly to stay"], "ωB97M-V": ["reacts too slowly to stay", "reacts too slowly to stay", "reacts too slowly to stay"]}}, "log10_of_the_precursor's_uptake_on_Cu(111)_over_that_on_SiOCH": {"without the inhibitor": {"r²SCAN+rVV10": ["14.6 to 15.6", "12.8 to 14.8", "9.5 to 13.5"], "rev-vdW-DF2": ["11.4 to 17.6", "7.3 to 15.2", "4.5 to 13.3"], "optB88-vdW": ["9.5 to 13.3", "5.8 to 12.6", "3.2 to 11.4"], "spread": [5.1, 6.3]}}, "at_250_C": {"the inhibitor": "By r²SCAN+rVV10, on Cu(111) the inhibitor stays unless it decomposes, and on SiOCH it reacts too slowly to stay. On Cu(111) the layer's form lasts only if the H that it loses is carried off. On Cu(111) no rate is given for the layer's loss by heat or H₂.", "without the inhibitor": "By r²SCAN+rVV10, on Cu(111) the precursor is taken up by reacting (Ru(chd)(CO)₃ → Ru(CO)₃* + chd*), at about 10^4 s⁻¹. On SiOCH the precursor is taken up by reacting (Ru(chd)(CO)₃ → Ru(chd)(CO)₂* + CO), at under 10^-10 s⁻¹, or at about 10^-9 s⁻¹ if the product of another path (O–H* + Ru(chd)(CO)₃ → O–Ru(CO)₃(chd·H)*), which can fall back, is used up at once. Its calculated uptake is at least tenfold faster on Cu(111) by all 3 methods."}}}